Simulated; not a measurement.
{"material": "amorphous La₄₆Nb₄₀Al₁₄ oxide", "family": "amorphous high-κ oxides", "design": {"base": "La", "second": "Nb", "second_percent": 40, "third": "Al", "third_percent": 14, "fourth": null, "fourth_percent": 0, "nitrogen": 0}, "nominal_atomic_percent": {"Al": 4.83, "La": 15.86, "Nb": 13.79, "O": 65.52}, "method": "One cell of this glass, which learned potentials quenched from the melt and DFT then relaxed. One cell's values scatter about the glass's. Springs kept the hot anions from pairing. So fast a quench leaves more disorder than a real glass has, and the composition may really crystallise or unmix. VASP then calculated the cells in r²SCAN+rVV10 at one k-point, without spin. A cell counts as relaxed if no force is over 0.15 eV/Å. A learned potential proposes how the ions follow a strain or a field, and directions in which it slides are pinned. That can leave one cell's modulus a fifth too high. The moduli are Voigt's averages, an upper bound. Neighbours are counted within 1.32 times the cation's usual distance to its three nearest anions, and their means are over the cations. The mean bond length averages each kind of bond's median. The formation energy is from the elements' crystals and molecules, whose runs had their own cutoff and k-meshes, with no correction. The electrons' responses are plain r²SCAN's. The spectrum is of independent electrons on a finer mesh, with the empty bands raised by HSE06's shift. Tauc's line is fitted where α is 30,000 to 200,000 per cm, and no gap is given where it ends well below the cells' lowest transitions. The index is at 633 nm, from ε∞ in a finite field, with that spectrum's dispersion.", "check_against_measurements": {"summary": "Against measurements on dense films and bulk glasses of oxides and oxynitrides, this method's mean error, and its root-mean-square error in a change, were: density 1% low and 5% (45 cases); Young's modulus 18% low and 21% (29 cases); index 1% high and 3% (34 cases); dielectric constant κ 3% low and 37% (76 cases); Tauc gap 13% low and 23% (31 cases, and 1 with no value). Over amorphous materials of all sorts, they were 1% high and 2% for 50 bond lengths, and 1% high and 13% for 53 coordination numbers. No formation energy or thermal conductivity was compared.", "properties": {"density": {"bar": "met", "least_change_taken_as_resolved": "12%"}, "Young's modulus": {"bar": "missed, with an error in a change of 21% (23% among films), against a bar of 11% and 64% for predicting no change", "least_change_taken_as_resolved": "26%"}, "refractive index": {"bar": "missed, with an error in a change of 4.1% among films, against a bar of 3.5% and 19% for predicting no change", "least_change_taken_as_resolved": "7%"}, "dielectric constant κ": {"bar": "missed, with an error in a change of 37% (45% among films), against a bar of 15% and 90% for predicting no change", "least_change_taken_as_resolved": "57%"}, "Tauc gap": {"bar": "missed, with an error in a change of 23%, against a bar of 9% and 39% for predicting no change", "least_change_taken_as_resolved": "26%"}, "mean bond length": {"bar": "missed, with an error in a change of 2.7% among films, against a bar of 2% and 22% for predicting no change", "least_change_taken_as_resolved": "4%"}, "mean coordination number": {"bar": "missed, with an error in a change of 13% (15% among films), against a bar of 10% and 69% for predicting no change", "least_change_taken_as_resolved": "17%"}}}, "known_limit": "In the comparison with measurements, five of nine films with much La or Zr had a calculated κ of 1.6 to 1.8 times the measured one, though two of LaLuO₃ had a third too little. So a rise in κ that comes from adding either may not be real.", "atoms_in_the_cell": {"Al": 4, "La": 16, "Nb": 14, "O": 65}, "density_g_per_cm3": 5.399, "youngs_modulus_gpa": 93.76, "mean_coordination": 6.324, "mean_bond_length_angstrom": 2.248, "formation_energy_ev_per_atom": -3.351, "static_dielectric_constant": 20.527, "refractive_index": 2.089, "tauc_gap_ev": 4.391, "bulk_modulus_gpa": 87.047, "shear_modulus_gpa": 35.502, "electronic_dielectric_constant": 4.195, "hse06_gap_between_levels_at_gamma_ev": 4.238, "failures": [], "structure_from_the_learned_potential": {"cubic_cell_side_angstrom": 11.335, "positions_angstrom": {"Al": [[8.996, 3.475, 2.432], [1.712, 1.17, 10.65], [1.386, 9.343, 11.281], [11.156, 3.726, 10.141]], "La": [[9.311, 4.443, 5.937], [8.723, 0.702, 4.826], [8.25, 8.121, 6.291], [5.587, 11.22, 6.473], [4.904, 8.774, 3.459], [2.256, 0.094, 4.105], [7.805, 8.984, 0.365], [5.878, 3.055, 3.691], [2.137, 10.425, 8.122], [10.311, 0.7, 0.923], [5.084, 5.636, 6.361], [5.732, 5.941, 0.595], [0.886, 7.457, 5.176], [8.728, 11.217, 8.649], [1.644, 3.383, 1.571], [10.248, 6.086, 0.96]], "Nb": [[3.738, 2.552, 8.917], [6.834, 2.989, 8.54], [8.452, 5.587, 9.489], [7.218, 6.226, 3.615], [2.521, 6.743, 2.273], [0.392, 1.792, 7.336], [5.531, 8.455, 9.142], [10.706, 9.238, 2.892], [6.729, 2.009, 0.229], [3.726, 0.614, 1.15], [2.157, 3.882, 4.907], [2.544, 6.021, 10.425], [11.085, 7.915, 8.538], [1.307, 5.062, 7.565]], "O": [[3.243, 2.073, 10.928], [6.269, 7.41, 4.941], [4.104, 7.551, 1.712], [10.99, 0.551, 8.506], [4.29, 9.572, 8.343], [9.801, 10.93, 2.954], [7.987, 6.714, 11.0], [1.96, 3.19, 6.817], [6.469, 0.961, 4.578], [3.151, 5.294, 0.857], [11.154, 6.345, 7.218], [8.938, 10.863, 10.966], [0.017, 3.68, 8.374], [5.911, 3.402, 1.03], [5.139, 3.646, 7.807], [0.256, 9.936, 1.131], [5.638, 5.353, 2.963], [0.835, 4.858, 11.067], [4.031, 3.75, 5.026], [8.392, 3.895, 8.056], [6.84, 4.705, 5.192], [2.697, 4.335, 9.075], [1.925, 1.551, 8.907], [3.012, 7.417, 3.977], [2.165, 5.02, 3.284], [10.198, 2.051, 6.298], [1.554, 2.451, 3.947], [10.094, 8.643, 4.577], [10.276, 6.878, 9.902], [8.559, 6.356, 7.801], [8.841, 6.344, 4.658], [7.16, 1.516, 7.452], [5.439, 2.324, 9.89], [3.603, 10.411, 2.111], [8.269, 5.078, 2.213], [0.655, 7.222, 2.553], [4.193, 6.569, 9.885], [9.585, 8.192, 1.723], [8.222, 2.091, 1.49], [1.926, 7.598, 0.197], [9.694, 9.015, 8.025], [5.708, 8.281, 11.018], [2.629, 5.756, 6.408], [0.475, 4.748, 5.548], [3.997, 10.321, 5.067], [5.677, 0.478, 0.629], [1.028, 8.687, 7.099], [2.362, 10.792, 10.729], [9.571, 4.376, 10.502], [0.685, 9.135, 9.677], [7.028, 9.562, 9.127], [10.648, 3.616, 1.911], [8.66, 2.94, 4.056], [0.246, 2.177, 10.859], [6.767, 4.758, 9.818], [6.024, 7.286, 7.797], [4.08, 1.154, 7.783], [1.343, 0.545, 6.309], [7.833, 10.413, 6.322], [7.868, 1.985, 10.008], [3.935, 1.777, 2.523], [1.058, 9.57, 3.793], [1.517, 6.566, 8.904], [1.718, 1.018, 1.292], [6.901, 7.654, 2.352]]}}, "structure_relaxed_by_dft": {"cubic_cell_side_angstrom": 11.284, "positions_angstrom": {"Al": [[8.954, 3.464, 2.418], [1.682, 1.168, 10.624], [1.415, 9.299, 11.244], [11.08, 3.735, 10.106]], "La": [[9.279, 4.407, 5.92], [8.672, 0.702, 4.794], [8.25, 8.1, 6.246], [5.556, 11.161, 6.437], [4.883, 8.756, 3.433], [2.256, 0.116, 4.03], [7.74, 8.996, 0.355], [5.839, 3.005, 3.613], [2.173, 10.388, 8.081], [10.264, 0.714, 0.919], [5.046, 5.624, 6.293], [5.721, 5.908, 0.594], [0.922, 7.443, 5.163], [8.698, 11.186, 8.584], [1.641, 3.348, 1.572], [10.192, 6.081, 0.965]], "Nb": [[3.695, 2.532, 8.869], [6.778, 3.0, 8.503], [8.391, 5.601, 9.441], [7.167, 6.19, 3.607], [2.53, 6.705, 2.27], [0.391, 1.765, 7.322], [5.52, 8.374, 9.11], [10.665, 9.196, 2.882], [6.742, 1.941, 0.21], [3.731, 0.547, 1.081], [2.16, 3.841, 4.906], [2.528, 5.984, 10.393], [11.062, 7.896, 8.496], [1.3, 5.03, 7.544]], "O": [[3.216, 2.073, 10.875], [6.243, 7.407, 4.935], [4.076, 7.531, 1.684], [10.979, 0.506, 8.51], [4.332, 9.503, 8.238], [9.779, 10.903, 2.95], [7.918, 6.72, 10.949], [2.015, 3.135, 6.854], [6.425, 0.92, 4.488], [3.138, 5.248, 0.87], [11.125, 6.356, 7.144], [8.776, 10.931, 10.938], [11.279, 3.689, 8.341], [5.906, 3.331, 1.004], [5.076, 3.64, 7.769], [0.239, 9.875, 1.107], [5.555, 5.334, 2.955], [0.82, 4.86, 11.022], [4.023, 3.624, 5.006], [8.321, 3.939, 8.015], [6.809, 4.706, 5.131], [2.678, 4.333, 9.068], [1.89, 1.549, 8.882], [3.037, 7.38, 3.982], [2.167, 4.995, 3.319], [10.082, 1.984, 6.362], [1.509, 2.43, 3.943], [10.058, 8.623, 4.578], [10.23, 6.906, 9.886], [8.604, 6.385, 7.766], [8.813, 6.315, 4.597], [7.111, 1.537, 7.399], [5.414, 2.275, 9.838], [3.534, 10.319, 2.068], [8.17, 5.039, 2.181], [0.657, 7.195, 2.548], [4.176, 6.583, 9.871], [9.504, 8.176, 1.738], [8.208, 2.064, 1.502], [1.919, 7.562, 0.218], [9.72, 9.044, 7.949], [5.643, 8.322, 11.0], [2.609, 5.686, 6.326], [0.441, 4.606, 5.606], [3.973, 10.291, 5.025], [5.674, 0.401, 0.618], [1.079, 8.672, 7.06], [2.421, 10.749, 10.72], [9.504, 4.399, 10.45], [0.736, 9.11, 9.633], [7.069, 9.427, 9.06], [10.6, 3.64, 1.898], [8.636, 2.937, 4.048], [0.225, 2.192, 10.808], [6.707, 4.755, 9.783], [6.011, 7.124, 7.827], [4.047, 1.098, 7.774], [1.324, 0.537, 6.266], [7.792, 10.382, 6.279], [7.866, 2.038, 9.946], [3.877, 1.728, 2.47], [1.073, 9.521, 3.764], [1.507, 6.547, 8.859], [1.654, 0.999, 1.269], [6.846, 7.631, 2.346]]}}, "run_times": ["melt and quench on the learned potential PET-MAD-S 1.6 (with VASP's single points, to correct its pressure), 6 runs (98 to 99 atoms): 4,932 to 5,640 s each on 4 vCPUs (Intel Xeon).", "r²SCAN+rVV10 relaxation in VASP, 6 runs (98 to 99 atoms): 513 to 909 s each on 16 vCPUs (AMD EPYC, Intel Xeon).", "r²SCAN response to a field in VASP, 4 runs (98 to 99 atoms): 1,427 to 2,957 s each on 16 vCPUs (AMD EPYC, Intel Xeon).", "r²SCAN+rVV10 force constants in VASP, 4 runs (98 to 99 atoms): 659 to 1,120 s each on 16 vCPUs (AMD EPYC, Intel Xeon).", "r²SCAN+rVV10 elastic constants in VASP, 6 runs (98 to 99 atoms): 807 to 1,818 s each on 16 vCPUs (AMD EPYC, Intel Xeon).", "HSE06 levels in VASP, 4 runs (98 to 99 atoms): 313 to 616 s each on 16 vCPUs (AMD EPYC).", "r²SCAN optical spectrum in VASP, 4 runs (98 to 99 atoms): 847 to 1,401 s each on 16 vCPUs (AMD EPYC, Intel Xeon)."]}